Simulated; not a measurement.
{"molecule": "Hf(MeCp)(NMe2)2", "what": "The cross section and rate for the ionisation of bis(dimethylamido)(methylcyclopentadienyl)hafnium by electrons, with its polarisability, in the gas", "formula": "C10H19HfN2", "ligands": {"MeCp": "methylcyclopentadienyl", "NMe2": "dimethylamido"}, "about": "Each species is calculated as one molecule in vacuum, in its lowest form found. Molecules are chosen to fill series, and some have never been made.", "series": ["The ions of Hf(NMe2)2X, in the gas", "The ions of Hf(MeCp)(NMe2)ₙ, in the gas"], "method": {"structure": "The lowest form found of the neutral, a doublet, from starts that the learned potential OrbMol-v2 proposed. It was relaxed in ωB97X-D3(BJ), in PySCF.", "cross_section": "The binary-encounter-Bethe (BEB) model of Kim and Rudd (Phys. Rev. A 50, 3954), a formula with no fitted constant, on the binding and kinetic energies of Hartree–Fock orbitals from PySCF 2.15.1. Those are in def2-TZVP. The level with the largest share (100%) of the orbital that ωB97X-D3(BJ)'s ion lacks is moved to ωB97M-V's vertical ionisation energy, as is any that lies above that, and the others keep Hartree–Fock's energies, which are often too deep. The rates depend strongly on those levels, so they're rougher than the peak. It's the total over all the ions that a collision gives, but leaves out excitation followed by autoionisation. Orbitals of like energies are listed together. Atoms beyond Ne have that basis uncontracted, and SBKJC core potentials, after Huo and Kim (Chem. Phys. Lett. 319, 576). Ionisation from those cores is left out.", "on_G₀W₀'s_levels": "The same sum, on ωB97X-D3(BJ)'s orbitals in that basis, with their binding energies from PySCF's G₀W₀ (density-fitted, by analytic continuation), and with no level moved. Each estimates a band of the photoelectron spectrum, without spin–orbit coupling, though beyond about 20 eV a real band often breaks up into satellites. Levels that DFT puts deeper than 40 eV only keep DFT's energies, and are marked so. A level's make-up is Löwdin's, in the free atoms' orbitals. Each spin has levels of its own, which only roughly stand for the ion's multiplets.", "dipole_and_polarisability": "ωB97M-V without its VV10 term, in PySCF, with all electrons in x2c-TZVPPall and diffuse functions. The polarisability is the electronic part alone, from the dipole in small static fields."}, "checks_against_measurements": ["On 1 measured peak cross section of a transition metal's compound, BEB on Hartree–Fock's levels is off by 0.30 Å² (2.0%), but that is too few to judge. BEB on G₀W₀'s levels is off by 9.7%.", "The rates, and the cross sections away from the peak, aren't checked.", "On 23 measured first photoelectron bands of transition metals' compounds (mostly closed shells), G₀W₀ is off by a mean of 0.25 eV (2.6%) and at most 0.7 eV, which passes the limit of 5% that was set beforehand. Their deeper levels aren't checked.", "On 16 measured polarisabilities (of hydrides, halides, three metallocenes and OsO4), ωB97M-V is off by a mean of 0.31 Å³ (3.6%), which passes the limit of 6% that was set beforehand, as do its trends. It had no case like this one, so this counts as unchecked."], "vertical_ionisation_energy_eV": {"ωB97M-V": 5.38, "PBE0-D3(BJ)": 5.4, "r²SCAN-D4": 5.48, "B2GP-PLYP-D3(BJ)": 5.32}, "Hartree–Fock_orbitals_[binding_eV,kinetic_eV,electrons]": [[6.3, 25.0, 1, "moved to the ionisation energy"], [8.6, 36.5, 2], [9.0, 34.1, 3], [9.2, 38.5, 1], [9.3, 31.1, 2], [12.1, 41.2, 4], [13.6, 34.3, 6], [14.1, 33.9, 3], [14.3, 27.9, 5], [14.9, 34.7, 4], [15.8, 30.4, 8], [16.5, 26.8, 6], [17.1, 27.1, 2], [18.6, 30.8, 2], [19.8, 32.9, 2], [20.4, 34.9, 2], [22.1, 39.7, 4], [24.6, 39.1, 2], [25.5, 36.6, 4], [26.3, 40.8, 2], [27.7, 38.1, 2], [31.4, 46.6, 4], [32.1, 39.0, 2], [42.5, 44.2, 1], [43.8, 42.5, 5], [80.1, 33.0, 2], [305.8, 435.9, 20], [422.0, 601.9, 4]], "BEB_cross_section_Å²": {"8 eV": 0.872, "10 eV": 2.05, "12 eV": 3.77, "15 eV": 6.75, "20 eV": 13.6, "30 eV": 23.8, "50 eV": 32.2, "70 eV": 33.9, "100 eV": 32.9, "200 eV": 26.0, "500 eV": 15.2, "1000 eV": 9.2}, "its_peak": {"eV": 72, "Å²": 33.9}, "BEB_rate_coefficient_for_Maxwellian_electrons_m³_per_s": {"kT = 2 eV": {"value": 2.8e-15, "with_the_methods'_highest_and_lowest_ionisation_energies": [2.7e-15, 2.9e-15]}, "kT = 3 eV": {"value": 1.3e-14, "with_the_methods'_highest_and_lowest_ionisation_energies": [1.2e-14, 1.3e-14]}, "kT = 5 eV": {"value": 5.9e-14, "with_the_methods'_highest_and_lowest_ionisation_energies": [5.8e-14, 5.9e-14]}, "kT = 10 eV": {"value": 2.5e-13, "with_the_methods'_highest_and_lowest_ionisation_energies": [2.5e-13, 2.6e-13]}}, "on_G₀W₀'s_levels": {"G₀W₀_levels_[binding_eV,kinetic_eV,electrons,make-up]": [[5.4, 25.4, 1, "68% Hf 5d, 23% Hf 6s"], [7.8, 40.3, 2, "68% N 2p"], [8.2, 39.1, 2, "62% N 2p"], [8.6, 33.1, 2, "80% C 2p"], [8.9, 31.4, 2, "83% C 2p"], [10.9, 42.3, 4, "43% N 2p, 22% C 2p"], [12.5, 35.0, 4, "61% C 2p, 31% H 1s"], [12.7, 38.9, 2, "85% C 2p"], [12.8, 34.8, 2, "56% C 2p, 31% H 1s"], [13.3, 28.3, 6, "65% C 2p, 31% H 1s"], [13.5, 35.2, 4, "72% C 2p, 25% H 1s"], [14.5, 29.0, 4, "64% C 2p, 26% H 1s"], [14.7, 33.7, 4, "50% C 2p, 25% N 2p"], [15.1, 27.1, 6, "52% C 2p, 25% H 1s"], [15.7, 27.1, 2, "52% C 2p, 21% H 1s"], [16.6, 32.7, 2, "62% C 2p, 21% H 1s"], [17.6, 32.3, 2, "53% C 2p, 25% H 1s"], [18.0, 35.5, 2, "51% C 2p, 23% C 2s"], [19.6, 40.7, 4, "32% H 1s, 23% C 2p"], [21.3, 40.0, 2, "46% C 2s, 29% C 2p"], [22.4, 39.1, 6, "49% C 2s, 25% H 1s"], [23.8, 38.7, 2, "56% C 2s, 23% C 2p"], [26.7, 47.1, 4, "38% N 2s, 30% C 2s"], [26.9, 39.6, 2, "58% C 2s, 21% C 2p"], [38.8, 42.9, 4, "97% Hf 5p"], [39.1, 42.8, 1, "96% Hf 5p"], [40.0, 42.5, 1, "95% Hf 5p", "DFT's"], [71.8, 33.5, 2, "96% Hf 5s", "DFT's"], [279.8, 435.5, 20, "99% C 1s", "DFT's"], [391.1, 601.4, 4, "100% N 1s", "DFT's"]], "BEB_cross_section_Å²": {"8 eV": 0.89, "10 eV": 2.63, "12 eV": 4.69, "15 eV": 8.76, "20 eV": 17.1, "30 eV": 28.7, "50 eV": 37.5, "70 eV": 39.0, "100 eV": 37.5, "200 eV": 29.3, "500 eV": 17.0, "1000 eV": 10.2}, "its_peak": {"eV": 70, "Å²": 39.0}, "BEB_rate_coefficient_for_Maxwellian_electrons_m³_per_s": {"kT = 2 eV": 3.4e-15, "kT = 3 eV": 1.6e-14, "kT = 5 eV": 7.3e-14, "kT = 10 eV": 3.1e-13}, "agreement": "Its first level, at 5.40 eV, is within 1% of ωB97M-V's vertical ionisation energy. Its peak is 15% above that on Hartree–Fock's levels, and its rate at kT = 3 eV is 24% above theirs."}, "in_ωB97M-V": {"dipole_moment_D": 0.29, "mean_polarisability_Å³": 27.0}, "atoms_in_ωB97X-D3(BJ)_Å": "Hf 0.000 0.000 0.000; C -0.935 -2.171 -0.716; C 0.399 -2.203 -1.222; C 0.787 -2.230 -2.675; C 1.275 -2.201 -0.114; C 0.505 -2.174 1.084; C -0.863 -2.190 0.709; H -1.841 -2.215 -1.320; H 1.804 -1.840 -2.824; H 0.760 -3.260 -3.066; H 0.099 -1.621 -3.280; H 2.364 -2.197 -0.167; H 0.897 -2.194 2.100; H -1.711 -2.179 1.395; C -2.502 0.978 1.630; N -1.140 1.223 1.204; C -0.604 2.446 1.770; H -2.895 0.055 1.174; H -3.181 1.802 1.332; H -2.580 0.871 2.731; H -0.622 2.428 2.878; H 0.447 2.591 1.466; H -1.173 3.340 1.444; C 2.759 0.728 -1.581; N 1.446 1.005 -1.047; C 1.010 2.357 -1.367; H 3.519 1.430 -1.183; H 3.080 -0.290 -1.316; H 2.782 0.816 -2.686; H 1.669 3.128 -0.918; H -0.014 2.542 -0.991; H 0.983 2.532 -2.460", "run_times": ["ωB97X-D3(BJ) relaxations of a neutral species, with its vibrations, and its single points in four functionals and with spin–orbit coupling, and its ions at that structure, its Hartree–Fock orbitals and its dipole in small fields, in PySCF (32 atoms): 4,192 s on 16 vCPUs (AMD EPYC).", "ωB97X-D3(BJ) single points of a neutral and its cation, with the neutral's Hartree–Fock orbitals and G0W0 levels, in PySCF (32 atoms): 642 s on 32 vCPUs (AMD EPYC)."]}